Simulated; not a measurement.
{"formula": "WSe2", "space_group": "P6_3/mmc", "property": "point defect", "of": {"defect": "Co on W's site"}, "method": {"name": "HSE06 supercell at one k-point, with the atoms relaxed from where r²SCAN+rVV10 left them after a search in PBEsol, and corrected for its size, with r²SCAN+rVV10's changes of energy in a larger supercell of 114 atoms", "program": "VASP 6.6.1, with our DFT code for the band gap and the permittivities, our DFT code for the step to the valence-band top and the gap's change on relaxing, and pydefect 0.10.1 for the correction", "known_error": "Twelve levels of V to Ni in five semiconductors, none an oxide or halide, lay 0.2 eV too near the valence band on average and up to 0.75; those tests had no larger supercell and no relaxation in the hybrid. This method failed a later check on 3d metals on a host atom's site, though it would have passed without the cases in Ge. It missed 10 of 29 measured levels, and we allowed at most a fifth. With each missed one put at a band edge, it was off by 22% of the gap on average, and a guess of mid-gap by 22%. That leaves out 16 more, which it hadn't settled or hadn't been run for. Of the 14 in hosts other than Ge it missed 1, and was off by 9%, against that guess's 22%. Any check of this hybrid's levels against measurement, here or in the notes, used r²SCAN's step from the supercell's highest filled level to the valence-band top. None was repeated with the hybrid's own step, which is used here. That step is calculated in our DFT code, and is taken to be the same in VASP."}, "notes": ["Charges from +3 to −3 were calculated, in a supercell of 54 atoms whose images lie 9.9 Å apart. There, at one mean-value k-point, away from Γ, VASP relaxed 47 defect structures with PBEsol, and then, with r²SCAN+rVV10, the best at each charge that the defect held. A relaxation stops, often at its first step in the second functional, once it is predicted to gain under 4 meV more in the first or 8 meV in the second, and that gain is counted. One that runs out of steps may have up to 50 meV left. The size correction (after Kumagai and Oba) uses a static permittivity of 6.4 to 14.6 by axis.", "Where Co has a partly filled d or f shell, its levels are less sure, since its starting structures and spins come from semilocal functionals, and a hybrid too can misplace such a shell.", "Only the nearest neighbours are listed, so longer bonds may be left out.", "The remaining notes are on the crystal's structure and ground state.", "The gap in r²SCAN+rVV10 is typically 20 to 30% too narrow, by our tests."], "structure": {"cell": {"a": 3.3, "c": 13.149}, "sites": [["W", "2c", "1/3", "2/3", 0.25], ["Se", "4f", "1/3", "2/3", 0.6233]], "relaxed_in": "r²SCAN+rVV10", "starting_structure": "a measured one from the Crystallography Open Database"}, "values": {"host_band_gap_eV": 1.52, "stable_charges": [0, -1, -2], "transition_levels": [{"charges": "0/-1", "above_valence_band_eV": 0.67, "below_conduction_band_eV": 0.85}, {"charges": "-1/-2", "above_valence_band_eV": 0.96, "below_conduction_band_eV": 0.56}], "capture_of_a_carrier": {"charge_before": 0, "captures": "electron", "zero_phonon_line_eV": 0.85, "relaxation_energy_eV": 0.06, "mean_phonon_energy_meV": null, "huang_rhys_factor": null, "classical_barrier_to_nonradiative_capture_eV": null, "emission_peak_if_radiative_eV": 0.79, "emission_width_at_300_K_eV": 0.13}}, "ground_state": {"method": "r²SCAN+rVV10", "program": "our DFT code", "energy_above_hull_meV_per_atom": 0, "magnetic_order": "none"}, "notes_on_the_results": {"notes": ["VASP then relaxed the perfect cell and six of the defect's structures in HSE06, on the same lattice but without dispersion forces. The perfect cell's atoms moved by up to 0.02 Å, which gained 0.13 eV, and the defect's structures were given the same moves beforehand. The valence-band top is the perfect cell's highest level, moved by HSE06's own step from its k-point to the true top. The gap of 1.52 eV is HSE06's by our DFT code on r²SCAN's structure, plus the 0.02 eV by which relaxing widened it in the crystal's own cell. These values leave out spin–orbit coupling, which narrows the ground state's gap by 0.08 eV. The step from the perfect cell's highest filled level to the valence-band top is 0.29 eV, by two HSE06 runs in our DFT code: the relaxed perfect supercell at its one k-point, and the crystal's own cell on a k-mesh, with its atoms given that part of the supercell's moves which keeps the crystal's symmetry. Having only one k-point shifts that level, usually downwards through the exact exchange, and counting the step from it cancels that error.", "With r²SCAN+rVV10, VASP also relaxed the states that are stable or nearly so in a larger supercell, of 114 atoms whose images lie 14.4 Å apart, and corrected them likewise. That changed their energies by +0.38 eV at +2, +0.34 eV at +1, +0.17 eV at 0, +0.09 eV at −1, −0.07 eV at −2 and +0.08 eV at −3. HSE06 wasn't run in that cell, and its energies at those charges are given the same changes. A still larger cell might move a level by up to as much again, either way.", "As the Fermi level rises through the gap, the defect's charge goes from 0 to −1, then −2. (0/−1) lies 0.67 eV above the valence-band top and 0.85 eV below the conduction-band bottom. (−1/−2) lies 0.96 eV above the valence-band top and 0.56 eV below the conduction-band bottom. No positive state was found to be stable in the gap (though the crossing (+1/0) lies only 0.19 eV inside the valence band).", "Counting from the valence-band top, the study from r²SCAN+rVV10's energies, in HSE06's gap of 1.50 eV on r²SCAN's structure, has (+1/0) at 0.11 eV; (0/−1) at 0.76 eV; (−1/−2) at 1.06 eV.", "At a charge of −1, with four unpaired electrons and 50% of the atoms' spin on one Co, it has 6 Se at 2.38 to 2.59 Å, where W had 6 Se at 2.52 Å. At a charge of −2, with five unpaired electrons and 53% of the atoms' spin on one Co, it has 6 Se at 2.52 Å, where W had 6 Se at 2.52 Å. At a charge of 0, with three unpaired electrons and 47% of the atoms' spin on one Co, it has 6 Se at 2.38 to 2.67 Å, where W had 6 Se at 2.52 Å.", "In HSE06 some of the charge is in a band at a charge of +2, so that state is left out.", "The defect's own relaxation in HSE06 gained 0.02 eV at +1, 0.07 eV at 0, 0.05 eV at −1, 0.07 eV at −2 and 0.07 eV at −3.", "At a charge of 0 the defect can capture an electron from the conduction-band bottom, which frees 0.85 eV. The atoms then move, by 1.8 amu^½ Å in mass-weighted distance, and give 0.06 eV to phonons, so the emission peaks at 0.79 eV. They relax too little within the cell for the phonons' energy to be told from noise, but by a classical estimate the band is 0.13 eV wide at half its height at 300 K. As it came, that energy is 17 meV, for a Huang–Rhys factor of 3.6, which is only for information. The two states' parabolas cross 2.6 eV up, which is the classical barrier to capture without light. Any error in HSE06's gap passes into these energies. This isn't the light of a transition within Co's own d or f shells, which wasn't calculated. With so little relaxation the barrier can't be told from noise either. In our one test, HSE06 put the emission of C in GaN 0.6 eV too low.", "In r²SCAN another spin lay about as low at a charge of +1, 0, −1 and −2. The hybrid may not have been run with that spin, so such a charge may be more stable than it seems here.", "The functionals r²SCAN+rVV10 and HSE06 agree that this defect can turn negative (an acceptor level), but not on whether it can also turn positive (a donor level): in r²SCAN+rVV10 it is stable at a charge of +1, 0, −1 and −2; in HSE06 at 0, −1 and −2. A level counts here however deep it is, and needn't dope the crystal. Of the levels that can be compared, (−1/−2) differs most: r²SCAN+rVV10 and HSE06 put it 71% and 63% of the way up their gaps, and differ by 8% of the gap. These results aren't independent: the hybrid starts from r²SCAN+rVV10's structures and spins and tries no other charge, and r²SCAN+rVV10 takes HSE06's band edges. The defect wasn't calculated in DD-RSH-CAM.", "At least one of VASP's SCFs in the hybrid diverged. Our script discards such an SCF and tries again, with gentler mixing or else by direct minimisation (ALGO = All), which the inputs here may not show. A retry can fail too, or end in an electronic state that isn't the lowest."]}, "run_times": {"this_property": ["Our DFT code, r²SCAN single point, 2 runs (6 atoms): 4 s (363 k-points) and 6 s (98 k-points) on 4 vCPUs.", "Our DFT code, r²SCAN single point with band energies, 3 runs (6 atoms): from 4 s (98 k-points, bands at 27 k-points) to 15 s (243 k-points, bands at 4 k-points) on 4 vCPUs, summing to 28 s.", "Our DFT code, HSE06 single point with band energies (6 atoms, 128 k-points, bands at 3 k-points): 21 s on 16 vCPUs (AMD EPYC).", "Our DFT code, r²SCAN DFPT Γ-point phonons, permittivity and Born charges with their ground state (6 atoms, 128 k-points, further k-points of its own for the field's response): 44 s on 4 vCPUs (AMD EPYC 9R45).", "pydefect, finite-size charge corrections, 65 runs: 2 to 3 s each on 4 vCPUs, summing to 2.5 min.", "Our DFT code, HSE06 single point of the perfect supercell for the step to the valence-band top (54 atoms, 1 k-point): 39 s on 16 vCPUs (Intel Xeon).", "Our DFT code, HSE06 single point with band edges, on the relaxed atoms, for the step to the valence-band top (6 atoms, 162 k-points): 15 s on 16 vCPUs (Intel Xeon).", "Our DFT code, HSE06 single point with band edges for the step to the valence-band top (6 atoms, 162 k-points): 22 s on 16 vCPUs (Intel Xeon).", "Its runs, timed or not, include those on the perfect crystal, and the semilocal search for the defect's structures."]}}